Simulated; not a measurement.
{"formula": "YSn5", "space_group": "Pmmn", "property": "relaxed structure and formation energy", "method": {"name": "r²SCAN", "program": "dft", "known_error": "On alloys and other crystals with few anions or none in our tests, it missed measured formation enthalpies by 0.05 eV per atom and volumes by 1.5% on average. Its competing phases and elements may have used any of our builds. Put on one zero, their energies agreed within 0.13 meV per atom in nine of ten, but about one magnetic run in fifty ended in another state."}, "notes": ["A learned potential took the relaxation's first steps, and DFT finished it. No distortion of lower symmetry was looked for, except any that an order of spins or orbitals brings, so the crystal may be unstable against one.", "The values with spin–orbit coupling rest on a further run, with no atom moved. All the others leave it out.", "The hull is built from a list of measured and predicted phases of these elements, in the same method. Most of those were relaxed by a learned potential and then loosely by DFT, which in a few left the potential's cell as it was.", "In our tests the cohesive energies of 22 transition metals missed by 0.4 eV per atom on average, and a compound carries its elements' errors in proportion.", "The states at the Fermi level are averaged over about 0.1 eV.", "A label such as Sn1 counts that element's sites, in the structure's order.", "The formation energy is relative to hcp Y (ferromagnetic in r²SCAN, unlike the real metal; the moments lower that metal by about 40 meV per Y atom) and grey Sn.", "Our list of phases has no other structure of this formula, so none was compared.", "r²SCAN puts grey tin, the reference for Sn, about 0.1 eV per atom too far below white tin, the metal (against the real difference in Mehl et al., arXiv:2010.07168). So a metal's formation energy can be about 0.1 eV too high for each Sn atom, as our fit to measured intermetallics also finds, with a wide scatter. That changes its energy above the hull only where elemental Sn is a competing phase."], "structure": {"origin_choice": 2, "cell": {"a": 4.254, "b": 11.328, "c": 6.569}, "sites": [["Y", "2a", 0.25, 0.25, 0.0965], ["Sn", "2a", 0.25, 0.25, 0.6128], ["Sn", "4e", 0.25, 0.5659, 0.1426], ["Sn", "4e", 0.25, 0.604, 0.62]], "relaxed_in": "r²SCAN", "before_relaxation": {"source": "a calculated one from the Alexandria database", "space_group": "Pmmn", "origin_choice": 2, "cell": {"a": 4.291, "b": 11.316, "c": 6.599}, "sites": [["Y", "2a", 0.25, 0.25, 0.099], ["Sn", "2a", 0.25, 0.25, 0.6132], ["Sn", "4e", 0.25, 0.5683, 0.1388], ["Sn", "4e", 0.25, 0.6016, 0.6221]]}}, "values": {"formation_energy_eV_per_atom": -0.188, "energy_above_hull_meV_per_atom": 132, "cohesive_energy_eV_per_atom": 3.59, "band_gap_eV": 0.0, "states_at_fermi_level_per_eV_per_atom": 0.45, "unenhanced_sommerfeld_coefficient_mJ_per_K2_per_mol_of_atoms": 1.07, "density_g_per_cm3": 7.16, "volume_Å3_per_atom": 26.38, "magnetic_order": "none", "formation_energy_with_spin_orbit_eV_per_atom": -0.186, "band_gap_with_spin_orbit_eV": 0.0, "states_at_fermi_level_with_spin_orbit_per_eV_per_atom": 0.45, "dimensions_of_bonding": 3, "is_polar": false, "nearest_neighbours_Å": {"Sn–Sn": 3.1, "Y–Sn": 3.18}, "neighbours": {"Y": "12 Sn at 3.18 to 3.59 Å [cuboctahedron]", "Sn1": "8 Sn (4 at 3.10 and 4 at 3.38 Å) and 2 Y at 3.18 and 3.39 Å", "Sn2": "8 Sn at 3.17 to 3.46 Å and 3 Y (2 at 3.37 and 1 at 3.59 Å)", "Sn3": "9 Sn at 3.10 to 3.54 Å and 2 Y at 3.28 Å"}, "lowest_mixture_of_other_formulas": [{"formula": "Y2Sn5", "space_group": "Pmmn", "share_of_atoms": 0.583, "formation_energy_eV_per_atom": -0.549, "structure_is_by_analogy": true}, {"formula": "Sn", "share_of_atoms": 0.417}], "energy_above_that_mixture_meV_per_atom": 132}, "notes_on_the_results": {"notes": ["No moments survive from a start with parallel spins."]}, "run_times": {"relaxation_and_ground_state": ["The learned potential PET-MAD, first guess at the structure, which DFT may not use (12 atoms): 17 s on 4 vCPUs (AMD EPYC).", "r²SCAN single point, 3 runs (12 atoms): from 7 s (30 k-points, spin-polarised) to 33 s (112 k-points, spin-polarised, light settings) on 4 vCPUs, summing to 57 s.", "r²SCAN single point (12 atoms, 288 k-points): 8 s on 16 vCPUs (Intel Xeon).", "r²SCAN relaxation, 2 runs (12 atoms): 19 s (126 k-points, 7 steps) and 21 s (288 k-points, 6 steps) on 16 vCPUs.", "r²SCAN single point with band energies (12 atoms, 144 k-points, bands at 147 k-points): 17 s on 16 vCPUs (Intel Xeon).", "r²SCAN single point with density of states (12 atoms, 64 k-points, 512-point k-mesh for the density of states): 18 s on 16 vCPUs (Intel Xeon).", "r²SCAN+SOC single point with density of states (12 atoms, 64 k-points, 512-point k-mesh for the density of states): 34 s on 16 vCPUs (Intel Xeon).", "Together these used 36 vCPU-minutes."]}}